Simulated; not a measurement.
{"formula": "Rb2SnSe2S", "space_group": "P-1", "property": "Bader charges", "method": {"name": "r²SCAN+rVV10, with Bader's analysis of the density", "program": "our DFT code", "known_error": "In our tests on over 100 crystals, our DFT code's and VASP's mean charges of an element differed by 0.01 e in the median, and by about 0.3 e at most, in perchlorates, where our DFT code's match a calculation with all the electrons."}, "notes": ["A Bader charge is not an oxidation state: in a salt it's usually smaller, and in an alloy it also counts how the atoms share the space.", "Our own script averages the atoms' charges, and gives any maximum of the density on a bond between two like atoms of a non-metal or metalloid to those atoms.", "The values leave out spin–orbit coupling.", "The remaining notes are on the crystal's structure and ground state.", "The gap in r²SCAN+rVV10 is typically 20 to 30% too narrow, by our tests."], "values": {"mean_charges_e": {"Rb": 0.82, "Sn": 1.38, "Se": -1.0, "S": -1.01}, "mean_basin_volumes_Å3": {"Rb": 29.7, "Sn": 20.4, "Se": 45.5, "S": 36.5}}, "structure": {"cell": {"a": 7.065, "b": 7.827, "c": 8.713, "alpha": 75.09, "beta": 71.4, "gamma": 66.92}, "sites": [["Rb", "2i", 0.0868, 0.1949, 0.1399], ["Rb", "2i", 0.3504, 0.5482, 0.3147], ["Sn", "2i", 0.3638, 0.0584, 0.6894], ["Se", "2i", 0.1541, 0.3882, 0.7249], ["Se", "2i", 0.3814, 0.8086, 0.9295], ["S", "2i", 0.278, 0.9523, 0.4815]], "relaxed_in": "r²SCAN+rVV10", "starting_structure": "a calculated one from the Open Quantum Materials Database"}, "ground_state": {"method": "r²SCAN+rVV10", "program": "our DFT code", "energy_above_hull_meV_per_atom": 0, "magnetic_order": "none"}, "run_times": {"this_property": ["Our DFT code, r²SCAN+rVV10 single point with Bader charges (12 atoms, 120 k-points): 24 s on 16 vCPUs (Intel Xeon)."]}}